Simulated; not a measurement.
{"formula": "LaAg4", "space_group": "I4/mmm", "property": "optical response and colour of a metal", "method": {"name": "r²SCAN", "program": "dft", "known_error": "In our tests on 21 metals, its reflectance near 633 nm missed the measured one by 4 percentage points in the median, but by 19 to 28 in copper, TiN and AuAl₂, and in an earlier test by 38 in VN."}, "notes": ["The spectrum is that of independent particles, without local fields or spin–orbit coupling. The free electrons' damping isn't calculated, but taken as 0.1 eV. The transitions between bands are smeared by 0.1 eV, and their lifetimes, which would smooth peaks and dips, are left out.", "A reflectance is a flat surface's at normal incidence, and the colour is that of its mirror reflection in daylight. They and ε are means over polarisations. The film is free-standing and has that mean ε, and the sunlight is AM1.5G. The sphere is far smaller than the wavelength, and a value for a range is a mean over photon energy.", "r²SCAN puts the filled d bands of Ag too high, so any transitions from them begin too low, in a true metal by some tenths of an eV. r²SCAN misplaces the f levels of La, so the transitions from or to them are unreliable.", "The lowest plasmon is taken as the first energy at which ε₁ rises through zero with an ε₂ under 2, or under 5 if that zero is sharp. The strongest peak of energy loss can lie far higher. Over 8 eV ε₁ often grazes zero, so the plasmon can be many eV wide, and another zero could have counted. Its energy hasn't been tested against measurement."], "values": {"unscreened_plasma_energy_of_free_electrons_eV": 4.84, "least_unscreened_plasma_energy_over_polarisations_eV": 4.39, "polarisation_of_plasmon_and_onset": "across c", "lowest_plasmon_eV": 9.46, "interband_onset_eV": null, "reflectance_percent": {"450 nm": 44, "550 nm": 65, "633 nm": 71, "650 nm": 72}, "permittivity_at_633_nm": {"ε1": -12, "ε2": 10}, "interband_ε2": {"0.5 eV": 66, "0.75 eV": 34, "1 eV": 21, "1.25 eV": 22, "1.5 eV": 28, "2 eV": 9.3, "3 eV": 5.1, "5 eV": 7.8}, "plasmonic_quality_−ε1/ε2_at_633_nm": 1.2, "colour_CIELAB": {"L*": 84, "a*": -1, "b*": 18, "C*": 18}, "sunlight_absorbed_by_an_opaque_piece_percent": 35, "daylight_through_a_10_nm_film_percent": 45, "width_of_hyperbolic_range_eV": 0.0, "absorption_of_a_small_sphere_in_water_um2_per_um3": {"400 to 700 nm": 36, "700 to 1350 nm": 5.1}, "mean_interband_ε2_from_800_to_2500_nm": 31}, "structure": {"cell": {"a": 6.637, "c": 4.965}, "sites": [["La", "2a", 0, 0, 0], ["Ag", "8j", 0.1995, 0.5, 0]], "relaxed_in": "r²SCAN", "starting_structure": "a calculated one from the Open Quantum Materials Database"}, "ground_state": {"method": "r²SCAN", "program": "dft", "energy_above_hull_meV_per_atom": 48, "magnetic_order": "none"}, "notes_on_the_results": {"notes": ["The free electrons' plasma energy is 4.84 eV (5.0 across c and 4.4 along c). The plasmon is given for light polarised across c, where the crystal conducts best. That polarisation's ε₁ first rises through zero at 3.35 eV, but with an ε₂ of 4.4 that is too damped to count as a plasmon. With such a loss a zero counts only if its width is under a fifth of its energy, and this one's width is 2.04 eV. The lowest zero that is sharp, or has little loss, is the plasmon at 9.46 eV.", "Up to 8 eV, the mean ε₂ of the transitions between bands has local peaks of 29 at 1.4 eV and 9.8 at 4.6 eV. For light polarised across c, the ε₂ of the transitions between bands is already over 1 at 0.3 eV, the lowest energy that is looked at, so no onset is given. A clear window, in which it stays under 1 just above the plasmon, is looked for only where the plasmon lies under 5 eV.", "At 633 nm, depending on the polarisation, it reflects 74% across c and 67% along c, a contrast of 7 points.", "Between 0.5 and 5 eV, a small sphere of it in water absorbs with its most prominent peak at 2.96 eV, where its cross-section for each volume is 53 μm² per μm³ and ε is −1.7 + 4.8i for the polarisation that absorbs most. By 5 eV that cross-section has risen further, to 67. The sphere's plasmon needs ε₁ near −3.5 and a small ε₂.", "From 4.61 eV to 4.88 eV, ε₁ is negative for one polarisation and positive for another, and that is the widest of several such stretches. But to count as hyperbolic it has to be larger in size than ε₂ in both, and no such range is 0.05 eV wide. Within that stretch it comes nearest at 4.71 eV, where ε is −1.4 + 8.7i across c and 1.8 + 10i along c.", "The remaining notes are on the crystal's structure and ground state.", "The crystal's relaxation began in space group I4/m with 5 atoms in the primitive cell, and ended within 0.03 Å of the higher symmetry of space group I4/mmm."]}, "run_times": {"this_property": ["r²SCAN single point with independent-particle optics (5 atoms, 640 k-points, 320-point k-mesh for the optics, 89 bands, k·p interpolation between the k-points): 57 s on 4 vCPUs (AMD EPYC)."]}}